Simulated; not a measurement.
{"formula": "Pb2O3", "space_group": "P2_1/c", "property": "point defect", "of": {"defect": "O vacancy", "site": ["O", "4e", 0.3677, 0.1272, 0.7621]}, "method": {"name": "DD-RSH-CAM supercell at one k-point, with the atoms held where r²SCAN left them after a search in PBEsol, and corrected for its size", "program": "VASP 6.6.1, with our DFT code for the band gap and the permittivities, and pydefect 0.10.1 for the correction", "known_error": "Seven anion vacancies' levels were 0.2 eV from measured ones on average."}, "notes": ["VASP then ran DD-RSH-CAM on four of the defect's structures and on the perfect cell, with the atoms held. Those are the states that were stable in r²SCAN or might become so, and the hybrid hasn't tested any other charge. The valence-band top is the perfect cell's highest level, moved by r²SCAN's step from its k-point to the true top, and the gap of 2.4 eV is DD-RSH-CAM's by our DFT code. These values leave out spin–orbit coupling, which narrows the ground state's gap by 0.02 eV. DD-RSH-CAM's share of exact exchange falls from 100% at short range to 15% at long range, which is the inverse of the crystal's electronic permittivity, and is half way between at 0.4 Å.", "In our tests on nine oxides of Zn, Cd or main-group metals, DD-RSH-CAM's gap was always wider than the measured one, by 0.7 eV on average. So this gap may be too wide, and levels may lie nearer one edge or both than is given.", "The remaining notes are on the crystal's structure and ground state.", "The gap in r²SCAN is typically 20 to 30% too narrow, by our tests."], "caution": "Some of these results are doubtful; see the notes after them.", "structure": {"cell": {"a": 7.601, "b": 5.673, "c": 7.879, "beta": 113.02}, "sites": [["Pb", "4e", 0.0871, 0.2457, 0.1165], ["Pb", "4e", 0.3876, 0.7423, 0.8499], ["O", "4e", 0.0629, 0.0697, 0.3584], ["O", "4e", 0.1907, 0.5899, 0.551], ["O", "4e", 0.3677, 0.1272, 0.7621]], "relaxed_in": "r²SCAN", "starting_structure": "a calculated one from the Materials Project"}, "values": {"host_band_gap_eV": 2.41, "stable_charges": null, "transition_levels": [{"charges": "+2/0", "above_valence_band_eV": null, "below_conduction_band_eV": null}, {"charges": "0/-2", "above_valence_band_eV": null, "below_conduction_band_eV": null}]}, "ground_state": {"method": "r²SCAN", "program": "our DFT code", "energy_above_hull_meV_per_atom": 9, "magnetic_order": "none"}, "notes_on_the_results": {"notes": ["Charges from +2 to −2 were calculated, in a supercell of 60 atoms whose images lie 9.5 Å apart. There, at one mean-value k-point, away from Γ, VASP relaxed 17 defect structures with PBEsol, and then, with r²SCAN, the best at each charge that the defect held. A relaxation stops, often at its first step in the second functional, once it is predicted to gain under 4 meV more in the first or 8 meV in the second, and that gain is counted. One that runs out of steps may have up to 50 meV left. The size correction (after Kumagai and Oba) uses a static permittivity of 21 to 34 by axis. Of three sites it is on the one that is lowest at a charge of 0, by 0.42 and 0.95 eV in PBEsol. Its other charges were started only there, and on another site its levels may differ.", "The study in r²SCAN has these doubts. At a charge of +2, but for the move of the valence-band top to HSE06's, holes are bound hardly more deeply than in the perfect crystal, if at all, and may lie on the host. So that charge isn't counted. A separate search, for the crystal's doping limits, found this defect lower, with a formation energy at the valence-band top of 8.40 eV at a charge of −4, though perhaps on another site. So a stable charge or a level may be missing or wrong here. Whether a charge more positive than 0 is stable isn't known, since that turns on an energy that this method can't give. The hybrid ran only on its structures, so a level beside a charge of +2 isn't settled here either.", "As the Fermi level rises through the gap, the defect's charge seems to go from +2 to 0, then −2. (+2/0) isn't settled, and came out 1.18 eV above the valence-band top and 1.23 eV below the conduction-band bottom. It takes more than one electron at once (negative U), and there the charge +1 lies 0.17 eV higher. (0/−2) isn't settled: at a charge of −1, its hole might trap itself in so polar a crystal, and no distortion that would trap it was calculated. Whatever that state's energy, the charges 0 and −2 cross 2.11 eV above the valence-band top and 0.30 eV below the conduction-band bottom. The charge of 0 may not be stable at all, since the state at a charge of −1 may lie lower.", "Counting from the valence-band top, the study from r²SCAN's energies, in HSE06's gap of 2.0 eV, has (+2/0) at 0.82 eV; (0/−2) unsettled at 1.82 eV. That puts (+2/0) 1.17 eV below HSE06's conduction-band bottom. Not all of that study's levels are settled.", "At a charge of 0, its 3 nearest Pb (at first 2.11 to 2.44 Å away) move by up to 0.2 Å outwards and 0.4 Å inwards. At a charge of −2, its 3 nearest Pb (at first 2.11 to 2.44 Å away) move by up to 0.2 Å outwards and 0.3 Å inwards. At a charge of +2, its 3 nearest Pb (at first 2.11 to 2.44 Å away) move about 0.2 Å outwards.", "At a charge of 0, DD-RSH-CAM leaves a force of 0.7 eV/Å, net of any in the perfect cell, on an atom, so that state might gain up to some tenths of an eV by relaxing.", "The remaining notes are on the crystal's structure and ground state.", "Learned potentials relaxed some other structures of this formula and put them higher, and DFT didn't calculate them, so one may still be lower."]}, "run_times": {"this_property": ["Our DFT code, r²SCAN DFPT permittivity and Born charges with their ground state (20 atoms, 60 k-points, further k-points of its own for the field's response): 32 s on 16 vCPUs (AMD EPYC).", "Our DFT code, RPA@r²SCAN dielectric matrix at one q-point with its ground state (20 atoms, 2 k-points, 1,304 empty bands, 150 eV screening cutoff): 25 s on 16 vCPUs (AMD EPYC).", "Our DFT code, DD-RSH-CAM single point (20 atoms, 75 k-points): 5.4 min on 16 vCPUs (AMD EPYC).", "Our DFT code, DD-RSH-CAM's screened stand-in single point with band energies (20 atoms, 75 k-points, bands at 2 k-points): 6.2 min on 16 vCPUs (AMD EPYC).", "Our DFT code, r²SCAN single point (20 atoms, 36 k-points): 13 s on 4 vCPUs (AMD EPYC).", "Our DFT code, HSE06 single point with band energies (20 atoms, 75 k-points, bands at 2 k-points): 4.9 min on 16 vCPUs (AMD EPYC).", "Our DFT code, r²SCAN single point with band energies (20 atoms, 75 k-points, bands at 4 k-points): 28 s on 4 vCPUs (AMD EPYC).", "Our DFT code, r²SCAN DFPT Γ-point phonons, permittivity and Born charges with their ground state (20 atoms, 60 k-points, further k-points of its own for the field's response): 88 s on 16 vCPUs (AMD EPYC).", "pydefect, finite-size charge corrections, 18 runs: 2 to 3 s each on 4 vCPUs, summing to 39 s.", "Its runs, timed or not, include those on the perfect crystal, and the semilocal search for the defect's structures."]}}